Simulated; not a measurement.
{"film": "amorphous InGaZnO₄ of low density (5.24 g/cm³)", "defect": "an oxygen vacancy", "method": "Plane-wave PAW DFT in VASP 6.6.1, with the potentials In_d, Ga_d_GW, Zn, O and H, at 450 eV, in a periodic amorphous cell of about 72 metal atoms, made self-consistent at the one k-point (¼, ¼, ¼). Each run begins with a rough one in PBEsol, which in a charged cell gives a BRMIX warning, as it starts from neutral atoms. Every run is a single point at a structure that r²SCAN relaxed in our DFT code, in a cell that a learned potential had quenched. A defect's structure is a minimum from a search about one site. It needn't be the lowest there, nor its charge the stable one. The cell has one defect for about 100 O, and a uniform background cancels any charge. Its O are matched to the perfect film's by the least movement, which also names any vacant site, and a distance from the defect is from the nearest of that site and its H. The O K edge is the absorption of X-rays by one O's 1s electron, in the dipole approximation, as the mean of three polarisations. The cell is made self-consistent, without spin, with a whole 1s electron or half of one taken from that O and from the cell, in the meta-GGA r²SCAN or LAK. With that density held, the empty levels are found at four special k-points. A line's energy is its level, plus the cost in total energy of the whole hole in the same functional, plus one constant for each method, which puts crystalline ZnO's highest peak at 537.6 eV, the median of seven published spectra, which span 1.1 eV. Lines are Gaussians, 1 eV wide at half height, and there are no vibrations or excitations of a second electron. Everything is for 528 to 548 eV. The edge is where the cross-section first reaches 0.25 Mb, the mean energy is weighted by it, and a peak is a maximum that stands out by 3% of the highest. An initial-state shift is the depth of r²SCAN's 1s level with no hole, less the mean in the perfect cell. For that, the levels of the half of the atoms that lie furthest from the defect are aligned with the perfect cell's. The O is the hydroxyl's, or at a vacancy the one within 4 Å whose level the vacancy changes most, up or down. It's compared with the O at the same site of the perfect film. A film's spectrum would be the mean over all its O. The initial-state shifts aren't corrected for the charged defect's periodic images or background. In, Ga and Zn count as bonded to O within 2.65, 2.35 and 2.5 Å, and to H within 2.45, 2.2 and 2.25, and H to O within 1.3.", "film's_making": "The film is modelled by 8 cubic, periodic and stoichiometric cells of 168 atoms, with no surface and no hydrogen of their own. A learned potential cooled each from a melt, at 10 K/ps from 1,900 to 700 K, in a swollen box that it then released, which left it less dense, with wider voids. r²SCAN relaxed the cells to zero pressure, though a cube keeps a shear stress of about 1 GPa, and aged them: it put a vacancy (neutral, and +2) or a proton at each O, or a hydride beside each metal atom, relaxed, undid that and relaxed again, and kept any form that was over 0.04 eV lower with no O–O or metal–metal bond. A wider search can still find lower ones. A sputtered or ALD film isn't made so, and its structure may differ.", "known_errors": "At three sites in r²SCAN with a whole hole, a 3×3×3 mesh in place of the four k-points changed the cross-section by 1% on average, and moved the edge and peaks by at most 0.1 eV, though a faint peak can come or go. No larger cell was tried, and no second code has repeated a spectrum.", "lab_check": "Six measured peaks of crystalline β-Ga₂O₃, In₂O₃ and Mg(OH)₂ were compared with our nearest ones. On the scale that we had fixed beforehand, from the highest peaks of ZnO and MgO, r²SCAN's with a whole hole were 1.0 eV off on average, or 30% of the peaks' spacing, which misses our bar of 15%. That matched different peaks of MgO, so after seeing the spectra we set the scale here on ZnO alone. On it the miss is 0.5 eV (15%) with a whole hole in either functional, which is no fresh test. Half a hole does as well on the oxides, but gives no separate first peak in the hydroxide. The heights weren't checked, and we found no measured spectrum of a film like these or of a defect.", "series": "O K edges: oxygen vacancies in amorphous InGaZnO₄ of low density (5.24 g/cm³)", "cell": {"name": "cell 5, site 98", "atoms_with_no_defect": "In24 Ga24 Zn24 O96", "side_Å": 13.19, "film's_density_g/cm³": 5.24}, "charge": "+2", "metals_about_the_vacant_site_in_the_perfect_film": "InGaZn", "atoms_within_4_Å_of_the_defect_or_described_below,_by_their_numbers_in_this_cell,_xyz_in_Å": "the vacant site: 0.00 0.00 0.00; In 0: 1.08 0.59 -1.88; O 88: 0.44 2.34 -0.88; Zn 48: -0.29 0.29 2.62; O 145: -0.89 -0.32 -2.48; O 121: -1.78 -1.99 -0.59; O 141: 1.04 -2.50 0.39; Ga 32: -2.40 -0.46 -1.36; O 128: -2.53 1.23 -0.62; Zn 57: -1.79 -1.93 1.35; O 134: 1.18 1.43 2.35; O 98: -0.38 -1.62 2.61; Zn 71: 1.05 2.83 1.06; O 154: 1.63 -1.77 -2.19; In 20: -0.31 -2.57 -2.04; O 97: -1.89 1.31 2.40; Ga 30: 1.33 -2.37 2.18; O 158: 3.06 1.00 -1.42; In 21: -1.65 3.08 -0.45; Ga 24: 2.48 -2.47 -0.66; O 164: -3.47 -0.93 1.69", "O": "atom 145", "is": "the most changed O within 4 Å", "neighbours_(and_how_many_O_each_metal_has)": "Ga at 1.89 Å (4 O), In at 2.25 Å (5 O), In at 2.29 Å (5 O), In at 2.36 Å (5 O)", "from_the_defect_Å": 2.66, "in_the_perfect_film": "Ga at 1.86 Å (4 O), In at 2.19 Å (5 O), In at 2.33 Å (5 O), In at 2.36 Å (5 O)", "moved_from_there_Å": 0.17, "initial-state_shift_in_r²SCAN_eV": 0.59, "of_which_the_change_from_the_perfect_film_eV": 0.58, "absorption_in_the_perfect_film": {"cross-section_in_Mb_at_every_0.5_eV_from_528_eV": {"r²SCAN, whole hole": "0.00 0.00 0.00 0.00 0.00 0.02 0.06 0.18 0.43 0.69 0.87 0.89 0.75 0.61 0.59 0.66 0.73 0.74 0.86 0.87 0.76 0.75 0.85 0.86 0.74 0.64 0.51 0.42 0.38 0.37 0.36 0.34 0.33 0.30 0.27 0.27 0.29 0.32 0.35 0.37 0.36", "r²SCAN, half a hole": "0.00 0.00 0.00 0.00 0.01 0.04 0.12 0.27 0.45 0.65 0.84 0.87 0.77 0.69 0.67 0.71 0.71 0.79 0.90 0.90 0.89 0.99 1.11 1.10 1.00 0.82 0.68 0.60 0.54 0.50 0.46 0.43 0.40 0.35 0.33 0.33 0.35 0.38 0.40 0.40 0.39", "LAK, whole hole": "0.00 0.00 0.00 0.00 0.00 0.02 0.07 0.20 0.44 0.67 0.83 0.85 0.74 0.60 0.57 0.65 0.69 0.70 0.83 0.84 0.75 0.71 0.81 0.82 0.71 0.62 0.51 0.43 0.39 0.37 0.35 0.34 0.32 0.29 0.27 0.27 0.28 0.31 0.35 0.37 0.35"}, "peaks_in_eV_(and_Mb)": {"r²SCAN, whole hole": "533.3 (0.91), 537.3 (0.89), 539.3 (0.88)", "r²SCAN, half a hole": "533.3 (0.88), 539.2 (1.12)", "LAK, whole hole": "533.3 (0.86), 537.2 (0.86), 539.2 (0.84)"}, "edge_eV": {"r²SCAN, whole hole": 531.66, "r²SCAN, half a hole": 531.45, "LAK, whole hole": 531.62}, "mean_energy_eV": {"r²SCAN, whole hole": 538.44, "r²SCAN, half a hole": 538.69, "LAK, whole hole": 538.45}}, "absorption_with_the_defect": {"cross-section_in_Mb_at_every_0.5_eV_from_528_eV": {"r²SCAN, whole hole": "0.00 0.00 0.00 0.00 0.00 0.01 0.10 0.43 0.88 0.95 0.91 0.84 0.68 0.51 0.44 0.53 0.66 0.69 0.63 0.61 0.64 0.68 0.68 0.72 0.72 0.64 0.56 0.48 0.40 0.39 0.43 0.44 0.40 0.38 0.35 0.33 0.35 0.36 0.35 0.34 0.34", "r²SCAN, half a hole": "0.00 0.00 0.00 0.00 0.01 0.03 0.15 0.48 0.85 0.98 1.01 0.98 0.79 0.57 0.57 0.69 0.77 0.74 0.67 0.67 0.72 0.78 0.85 0.89 0.86 0.77 0.69 0.60 0.55 0.55 0.55 0.51 0.48 0.44 0.40 0.40 0.41 0.41 0.39 0.39 0.38", "LAK, whole hole": "0.00 0.00 0.00 0.00 0.00 0.02 0.16 0.55 0.88 0.84 0.81 0.76 0.66 0.51 0.46 0.56 0.67 0.65 0.60 0.59 0.63 0.64 0.62 0.67 0.66 0.59 0.52 0.47 0.42 0.41 0.45 0.45 0.40 0.36 0.34 0.33 0.34 0.35 0.34 0.34 0.34"}, "peaks_in_eV_(and_Mb)": {"r²SCAN, whole hole": "532.3 (0.97), 536.3 (0.69), 539.7 (0.73), 543.3 (0.44)", "r²SCAN, half a hole": "533.0 (1.01), 536.0 (0.77), 539.5 (0.89)", "LAK, whole hole": "532.1 (0.89), 536.1 (0.68), 539.7 (0.68), 543.2 (0.46)"}, "edge_eV": {"r²SCAN, whole hole": 531.29, "r²SCAN, half a hole": 531.19, "LAK, whole hole": 531.15}, "mean_energy_eV": {"r²SCAN, whole hole": 538.4, "r²SCAN, half a hole": 538.53, "LAK, whole hole": 538.38}}, "change_from_the_perfect_film_eV": {"edge": {"r²SCAN, whole hole": -0.37, "r²SCAN, half a hole": -0.26, "LAK, whole hole": -0.47}, "mean energy": {"r²SCAN, whole hole": -0.04, "r²SCAN, half a hole": -0.16, "LAK, whole hole": -0.06}}, "run_times": ["r²SCAN ground state, with core levels and field gradients, in VASP, 2 runs (167 to 168 atoms): 570 to 764 s each on 16 vCPUs (Intel Xeon).", "r²SCAN single point with a core hole, and its absorption at that density, in VASP, 2 runs (167 to 168 atoms): 1,695 to 2,148 s each on 16 vCPUs (AMD EPYC, Intel Xeon).", "r²SCAN single point with half a core hole, and its absorption at that density, in VASP, 2 runs (167 to 168 atoms): 2,263 to 2,476 s each on 16 vCPUs (AMD EPYC).", "LAK single point with a core hole, and its absorption at that density, in VASP, 2 runs (167 to 168 atoms): 2,769 to 3,886 s each on 16 vCPUs (AMD EPYC, Intel Xeon).", "LAK ground state, with core levels and field gradients, in VASP, 2 runs (167 to 168 atoms): 835 to 965 s each on 16 vCPUs (AMD EPYC)."]}